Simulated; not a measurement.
{"formula": "Mn2CrO4", "space_group": "C2/c", "property": "lattice thermal conductivity", "of": {"temperature_K": 300}, "method": {"name": "the phonons' Boltzmann equation with three-phonon, four-phonon and isotope scattering but none by spins, and wave-like tunnelling between branches, on forces from r²SCAN+U", "program": "The DFT code, phono3py 4.13 and FourPhonon 1.3, with our own scripts for the force constants", "known_error": "In our test of r²SCAN near 300 K on 44 crystals that are bonded in three dimensions, it lay typically 13% above single crystals' measured values and 50% above polycrystals', and one in ten was off by a factor of 2. None of those was a metal or a magnet, or held hydrogen."}, "notes": ["The conductivity is a mean over directions, for the perfect lattice as it is at 0 K, whether or not that survives to this temperature.", "The force constants were fitted to the forces in 100 randomly displaced supercells, with Born charges found by perturbation theory with PBEsol+U, on the crystal as relaxed in that, with a U of 2.8 eV on Cr and 3.9 eV on Mn.", "The strongest bonds set the cubic forces' share, which says little of a loosely held atom.", "The carriers' medians are weighted by the heat that each mode carries, and that of the free path needn't be the product of the other two. These medians follow whichever modes still carry the heat, so more scattering can raise them.", "Branches are counted from the lowest at each wavevector.", "The phonons' mesh has 630 wavevectors, and a listed mode's share of the heat is that of all its equivalent wavevectors together. The modes nearest Γ also stand for the longer waves that the mesh misses, so their shares, and those of the lowest frequencies, depend on the mesh.", "Tunnelling between branches is in the conductivity, and is left out of the shares of the heat and of the medians.", "The crystal is taken as perfectly ordered, and any mixing of its elements on one kind of site, as in a solid solution, would usually lower the conductivity, and greatly if their masses differ widely.", "An element's sites are numbered in the order in which the structure lists them.", "The heat capacity and the diffusivity too are the vibrations' alone.", "Wavevectors q are in the reciprocal axes of the conventional cell.", "The remaining notes are on the crystal's structure and ground state.", "In our tests on oxides, the gap in r²SCAN with a U missed measured ones by 0.5 eV on average, and was about as often too wide as too narrow.", "r²SCAN+U can choose the wrong magnetic order, or give one to a crystal that really has none."], "structure": {"cell": {"a": 8.242, "b": 8.425, "c": 5.975, "beta": 132.25}, "sites": [["Mn", "4c", 0.25, 0.25, 0], ["Mn", "4e", 0, 0.3809, 0.25], ["Cr", "4a", 0, 0, 0], ["O", "8f", 0.0181, 0.2354, -0.001], ["O", "8f", 0.2201, 0.0154, 0.954]], "relaxed_in": "r²SCAN+U (U = 1.7 eV on Mn and 1 eV on Cr)", "starting_structure": "a calculated one from the Materials Project"}, "values": {"conductivity_W_per_m_K": 18, "conductivity_by_axis_W_per_m_K": {"a": 18, "b": 19, "c": 18}, "principal_conductivities_W_per_m_K": [16, 19, 19], "isotopically_pure_conductivity_W_per_m_K": 18, "conductivity_in_100_nm_grains_W_per_m_K": 9.3, "conductivity_by_axis_within_one_100_nm_grain_W_per_m_K": {"a": 9.3, "b": 9.6, "c": 9.8}, "frequency_below_which_heat_is_carried_in_100_nm_grains_cm-1": {"50%": 100, "90%": 255}, "percent_of_heat_by_the_lowest_three_branches_in_100_nm_grains": 70, "lattice_thermal_diffusivity_mm2_per_s": 6.2, "isochoric_heat_capacity_MJ_per_m3_K": 2.86, "heat_carriers": {"median_free_path_nm": 92, "median_speed_km_per_s": 3.5, "median_lifetime_ps": 22, "percent_of_heat_capacity_that_carries_half_the_heat": 0.86}, "frequency_below_which_heat_is_carried_cm-1": {"50%": 75, "90%": 213}, "percent_of_heat_by_frequency_cm-1": {"0 to 50": 26, "50 to 100": 43, "100 to 150": 15, "150 to 200": 3, "200 to 250": 6, "250 to 300": 3, "over 300": 3}, "percent_of_heat_by_branch": {"1": 24, "2": 37, "3": 22, "4": 2, "5": 1, "6": 1, "7 to 42": 13}, "modes_that_carry_the_most_heat": [{"branch": 3, "at": "q = (1/7, 0, −1/9)", "equivalent_wavevectors": 2, "frequency_cm-1": 46, "speed_km_per_s": 6.9, "lifetime_ps": 76, "percent_of_heat": 2.8}, {"branch": 3, "at": "q = (1/7, 1/5, −1/9)", "equivalent_wavevectors": 4, "frequency_cm-1": 75, "speed_km_per_s": 7.0, "lifetime_ps": 31, "percent_of_heat": 2.4}, {"branch": 2, "at": "q = (0, 1/5, 1/9)", "equivalent_wavevectors": 4, "frequency_cm-1": 46, "speed_km_per_s": 3.9, "lifetime_ps": 91, "percent_of_heat": 2.1}, {"branch": 3, "at": "q = (0, 1/5, 0)", "equivalent_wavevectors": 2, "frequency_cm-1": 54, "speed_km_per_s": 6.8, "lifetime_ps": 44, "percent_of_heat": 2.1}, {"branch": 2, "at": "q = (0, 1/5, 0)", "equivalent_wavevectors": 2, "frequency_cm-1": 32, "speed_km_per_s": 4.0, "lifetime_ps": 120, "percent_of_heat": 2.0}, {"branch": 2, "at": "q = (1/7, 0, −1/9)", "equivalent_wavevectors": 2, "frequency_cm-1": 26, "speed_km_per_s": 4.0, "lifetime_ps": 160, "percent_of_heat": 2.0}, {"branch": 3, "at": "q = (1/7, 1/5, 0)", "equivalent_wavevectors": 4, "frequency_cm-1": 82, "speed_km_per_s": 7.0, "lifetime_ps": 24, "percent_of_heat": 1.9}, {"branch": 2, "at": "q = (0, 0, 1/9)", "equivalent_wavevectors": 2, "frequency_cm-1": 31, "speed_km_per_s": 3.7, "lifetime_ps": 150, "percent_of_heat": 1.8}], "heat_capacity_weighted_anharmonic_linewidth_percent_of_frequency": 1.1, "cubic_forces_at_classical_thermal_displacements_percent_of_harmonic": 16, "four_phonon_percent_of_heat_carrying_phonons_scattering": 3, "tunnelling_percent_of_conductivity": 2}, "ground_state": {"method": "r²SCAN+U", "program": "dft", "energy_above_hull_meV_per_atom": 7, "magnetic_order": "antiferromagnetic"}, "notes_on_the_results": {"notes": ["The direction of the lowest principal value lies 11° from the normal to b and c.", "The forces are those of the antiferromagnetic state that was calculated, at 0 K. Its spins or orbitals then have less symmetry than the crystal, so the fit averages the force constants over their domains, and misses the harmonic forces by 2.1%. Heat that the spins carry is left out, and so is their scattering of phonons. That scattering would lower the lattice's part, above all where the spins are disordered. In our test at 300 K, MnF₂, MnO and MnTe, and NiO and Fe₂O₃ with a U, came out at 0.7 to 1.4 times their measured conductivities, but Cr₂O₃ at 3.4 times.", "The conductivity would be 4% higher without four-phonon scattering, and 1% lower in the relaxation-time approximation.", "Our own correction for the longest sound waves, which phono3py's mesh samples poorly, gives 14% of the conductivity.", "The grains' walls are taken to scatter every phonon. The conductivity in grains includes 0.36 W/(m K) of tunnelling, which was calculated again with the walls' scattering added to the modes' widths. The values by axis within one grain include tunnelling.", "By the fitted force constants, the lowest optical mode at Γ is 158 cm⁻¹, with 58% of its kinetic energy on Mn (48% on Mn1), 26% on Cr and 17% on O (10% on O1); and the lowest mode of the waves that double the cell, at q = (1/2, 1/2, 0), is 79 cm⁻¹, with 38% of its kinetic energy on Mn (22% on Mn2 and 15% on Mn1), 33% on Cr and 30% on O (15% on O1 and 14% on O2). A mode can be low because its atoms are heavy, so these shares needn't show which atom is held most loosely.", "A separate calculation of its harmonic spectrum, by frozen waves, found no imaginary mode at its own wavevectors."]}, "run_times": {"this_property": ["Drawing of randomly displaced supercells: 1 s on 4 vCPUs (AMD EPYC).", "r²SCAN+U single point, 104 runs (spin-polarised): from 14 s (56 atoms, 2×2×2 k-mesh) to 60 s (70 atoms, 12 k-points) on 16 vCPUs (AMD EPYC), summing to 58 min.", "PBEsol+U single point, 4 runs (14 atoms, spin-polarised): from 12 s (36 k-points, light settings) to 24 s (60 k-points) on 4 vCPUs (AMD EPYC), summing to 72 s.", "PBEsol+U single point (14 atoms, 252 k-points, spin-polarised): 25 s on 16 vCPUs (AMD EPYC).", "PBEsol+U search for the lowest filling of the orbitals, 2 runs (14 atoms, 16 k-points, spin-polarised, light settings): 11 to 13 s each on 4 vCPUs (AMD EPYC).", "PBEsol+U relaxation (14 atoms, 60 k-points, spin-polarised, 5 steps): 16 s on 16 vCPUs (AMD EPYC).", "PBEsol+U single point with band energies, 3 runs (14 atoms, 252 k-points, spin-polarised): from 27 s (bands at 52 k-points) to 36 s (bands at 230 k-points) on 16 vCPUs (AMD EPYC), summing to 90 s.", "PBEsol+U DFPT permittivity and Born charges with their ground state (14 atoms, 144 k-points, further k-points of its own for the field's response, spin-polarised): 97 s on 16 vCPUs (AMD EPYC).", "phono3py and FourPhonon, phonon Boltzmann transport with three-phonon scattering and randomly sampled four-phonon processes, after a fit of force constants to given forces (14 atoms, 630 three-phonon q-points): 6.9 min on 16 vCPUs (AMD EPYC).", "Together these used 18 vCPU-hours."]}}